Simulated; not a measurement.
{"formula": "SrCu2O2", "space_group": "I4_1/amd", "property": "the gap and the moments in a hybrid functional", "method": {"name": "a hybrid functional, starting from the crystal as relaxed in r²SCAN", "program": "dft", "settings": {"hybrid": "PBE0"}, "run_in": "PBE0", "as_run": ["The DFT code calculated the crystal as relaxed in r²SCAN, with no atom moved, in PBE0, which has 25% exact exchange at every range, with the rest of exchange and correlation from PBE."], "in_general": "Bands and any moments are made self-consistent in the hybrid from the ground state's magnetic order, with atoms held and without spin–orbit coupling. The less a crystal screens, the more exact exchange it needs. In our tests against 125 nonmagnetic solids' measured gaps, HSE06 was mostly nearer where PBE0 gave under 5 eV, which averaged 0.5 too wide. PBE0 was nearer above. Beyond 6.5 eV both fell short. The DFT code gives the levels and the moments, and our own scripts find the band edges among them."}, "notes": ["The DFT code calculated the crystal as relaxed in r²SCAN, with no atom moved, in PBE0, which has 25% exact exchange at every range, with the rest of exchange and correlation from PBE."], "structure": {"origin_choice": 2, "cell": {"a": 5.459, "c": 9.795}, "sites": [["Sr", "4a", 0, 0.75, 0.125], ["Cu", "8d", 0, 0, 0.5], ["O", "8e", 0, 0.25, 0.1251]], "relaxed_in": "r²SCAN", "starting_structure": "a calculated one from the Materials Project"}, "values": {"band_gap_by_PBE0_in_eV": 3.88}, "notes_on_the_results": {"notes": ["Band gap (PBE0): 3.88 eV, direct, at Γ. r²SCAN's own gap is 2.12 eV, and direct."]}, "run_times": {"this_calculation": ["PBE0 single point with band energies (10 atoms, 75 k-points, bands at 4 k-points): 16 s on 16 vCPUs (AMD EPYC)."]}}